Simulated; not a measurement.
{"formula": "Ba2CaBi2", "space_group": "Cmc2_1", "property": "point defect", "of": {"defect": "Te on Bi's site", "site": ["Bi", "4a", 0, 0.1762, 0.7428]}, "method": {"name": "r²SCAN+rVV10 supercell at one k-point, searched from several starting structures in PBEsol, corrected for its size, and set against HSE06's band edges", "program": "VASP 6.6.1, with our DFT code for the band edges and the permittivity, and pydefect 0.10.1 for the correction"}, "notes": ["Charges from +1 to −1 were calculated, in a supercell of 50 atoms whose images lie 13.2 Å apart. There, at one mean-value k-point, away from Γ, VASP relaxed eleven defect structures with PBEsol, and then, with r²SCAN+rVV10, the best at each charge that the defect held. A relaxation stops, often at its first step in the second functional, once it is predicted to gain under 4 meV more in the first or 8 meV in the second, and that gain is counted. One that runs out of steps may have up to 50 meV left. The size correction (after Kumagai and Oba) uses a static permittivity of 14.4 to 15.3 by axis. Of two sites it is on the one that is lowest at a charge of +1, by 0.06 eV in PBEsol. Its other charges were started only there, and on another site its levels may differ.", "Only the nearest neighbours are listed, so longer bonds may be left out.", "The remaining notes are on the crystal's structure and ground state.", "Without spin–orbit coupling, the gap in r²SCAN+rVV10 of a compound of Pb, Bi or Po can be far wider than the real one, as it is in PbTe and Bi₂Te₃.", "With spin–orbit coupling a gap in r²SCAN+rVV10 is usually too narrow, so it needn't be nearer the real one than the gap without."], "caution": "Some of these results are doubtful; see the notes after them.", "structure": {"cell": {"a": 5.169, "b": 19.292, "c": 8.694}, "sites": [["Ba", "4a", 0, 0.0361, 0], ["Ba", "4a", 0, 0.2018, 0.3338], ["Ca", "4a", 0, 0.404, 0.1521], ["Bi", "4a", 0, 0.1762, 0.7428], ["Bi", "4a", 0, 0.438, 0.7903]], "relaxed_in": "r²SCAN+rVV10", "starting_structure": "a calculated one from the Alexandria database"}, "values": {"host_band_gap_eV": 1.36, "stable_charges": [1, 0], "transition_levels": [{"charges": "+1/0", "above_valence_band_eV": 1.34, "below_conduction_band_eV": 0.02, "kind": "shallow donor"}], "formation_energy_with_fermi_level_at_valence_band_top_eV": {"+1": -0.07, "0": 1.27}, "formation_energy_with_fermi_level_in_mid_gap_eV": 0.61, "growth_for_these_energies": {"favours_the_defect": "most", "chemical_potentials_from_elements_at_0_K_eV": {"Te": -3.73, "Bi": -1.7}, "in_equilibrium_with": ["solid Ba₃Bi₂ (structure by analogy)", "solid Ba₅Bi₃ from the Materials Project", "solid Ba₄Bi₂Te from our own calculations"]}}, "ground_state": {"method": "r²SCAN+rVV10", "program": "our DFT code", "energy_above_hull_meV_per_atom": 1, "magnetic_order": "none"}, "notes_on_the_results": {"notes": ["Aligned by the mean electrostatic potential, HSE06's valence-band top lies 0.15 eV below r²SCAN+rVV10's, and its conduction-band bottom 0.11 eV above r²SCAN+rVV10's, whose gap is 1.11 eV with the supercell's settings. These values leave out spin–orbit coupling, which narrows the ground state's gap by 0.37 eV. Unless it is said below, a deep level stays put while those edges move, so its depth changes by that edge's shift.", "The level (+1/0) is shallow: no deeper state of its electron was found by a search that began in PBEsol, and a hydrogen-like model with a calculated band mass of 0.35 free-electron masses binds it by roughly 0.022 eV.", "At a charge of +1, it has 2 Ca at 3.10 Å and 4 Ba at 3.55 to 3.67 Å, where Bi had 2 Ca at 3.11 Å and 4 Ba at 3.51 to 3.59 Å.", "These energies put the crystal 1 meV per atom above its competing phases of other formulas, which is within the functional's error, so it is taken as level with them, which narrows the chemical potentials' range or fixes them.", "At a charge of −1 the extra electrons spread widely from each of the search's usual starting structures that settled in PBEsol, whose conduction band lies too low. So four distorted starting structures were relaxed again at a k-point where that band lies 0.19 eV higher. None gave a settled structure with those electrons localised in the gap. A DX centre isn't ruled out.", "With the Fermi level less than 0.07 eV above the valence-band top its energy is below zero, so it would form until it had pushed the Fermi level back."], "on_the_method": {"known_error": "Twenty donors' levels were 0.15 eV from measured ones on average, but the seven deeper than 0.1 eV were 0.4 off and the worst 1.4; formation energies were 0.5 eV off for Schottky and Frenkel pairs, nearly all in halides, and a like calculation of neutral oxygen vacancies was 0.8 eV off."}}, "run_times": {"this_property": ["Our DFT code, r²SCAN single point, 2 runs (10 atoms): 14 s (24 k-points) and 33 s (120 k-points) on 4 vCPUs (AMD EPYC).", "Our DFT code, r²SCAN single point with band energies, 2 runs (10 atoms, 24 k-points): 16 s (bands at 8 k-points) and 36 s (bands at 49 k-points) on 4 vCPUs (AMD EPYC).", "Our DFT code, HSE06 single point with band energies (10 atoms, 48 k-points, bands at 1 k-point): 1.8 min on 32 vCPUs (AMD EPYC).", "Our DFT code, r²SCAN single point with band energies (10 atoms, 48 k-points, bands at 4 k-points): 19 s on 4 vCPUs (AMD EPYC).", "Our DFT code, r²SCAN DFPT Γ-point phonons, permittivity and Born charges with their ground state (10 atoms, 48 k-points, 324-point k-mesh for the density and further k-points of its own for the field's response): 2.6 min on 16 vCPUs (AMD EPYC).", "pydefect, finite-size charge corrections, 10 runs: 2 to 3 s each on 4 vCPUs (AMD EPYC), summing to 25 s.", "Its runs, timed or not, include those on the perfect crystal, and any on an element, but not those behind its hull of competing phases."]}}